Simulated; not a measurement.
{"formula": "Ge2SiS4", "space_group": "P2_1/c", "property": "point defect", "of": {"defect": "interstitial H"}, "method": {"name": "HSE06 supercell at one k-point, with the atoms held where r²SCAN+rVV10 left them after a search in PBEsol, and corrected for its size", "program": "VASP 6.6.1, with our DFT code for the band gap and the permittivities, and pydefect 0.10.1 for the correction", "known_error": "Hydrogen's levels were 0.09 eV from measured ones on average in eight semiconductors, though in wide gaps it came out deep where a shallow state is also seen."}, "notes": ["Charges from +1 to −1 were calculated, in a supercell of 56 atoms whose images lie 10.9 Å apart. There, at one mean-value k-point, away from Γ, VASP relaxed twelve defect structures with PBEsol, and then, with r²SCAN+rVV10, the best at each charge that the defect held. A relaxation stops, often at its first step in the second functional, once it is predicted to gain under 4 meV more in the first or 8 meV in the second, and that gain is counted. One that runs out of steps may have up to 50 meV left. The size correction (after Kumagai and Oba) uses a static permittivity of 11.1 to 12.5 by axis.", "Only its likeliest places were calculated, so a lower one may have been missed. Only the nearest neighbours are listed, so longer bonds may be left out.", "The remaining notes are on the crystal's structure and ground state.", "The gap in r²SCAN+rVV10 is typically 20 to 30% too narrow, by our tests."], "caution": "Some of these results are doubtful; see the notes after them.", "structure": {"cell": {"a": 8.015, "b": 8.38, "c": 10.923, "beta": 117.37}, "sites": [["Ge", "4e", 0.0347, 0.1679, 0.2803], ["Ge", "4e", 0.4754, 0.747, 0.9026], ["Si", "4e", 0.1997, 0.7179, 0.5298], ["S", "4e", 0.0659, 0.1902, 0.6043], ["S", "4e", 0.1939, 0.6237, 0.7101], ["S", "4e", 0.2487, 0.5411, 0.4064], ["S", "4e", 0.4319, 0.6296, 0.0857]], "relaxed_in": "r²SCAN+rVV10", "starting_structure": "a guess, made by putting other elements into another crystal's structure, and relaxing or resizing it with learned potentials"}, "values": {"host_band_gap_eV": 3.04, "stable_charges": [1, -1], "transition_levels": [{"charges": "+1/-1", "above_valence_band_eV": 1.58, "below_conduction_band_eV": 1.46}]}, "ground_state": {"method": "r²SCAN+rVV10", "program": "our DFT code", "energy_above_hull_meV_per_atom": 56, "magnetic_order": "none"}, "notes_on_the_results": {"notes": ["VASP then ran HSE06 on four of the defect's structures and on the perfect cell, with the atoms held. Those are the states that were stable in r²SCAN or might become so, and the hybrid hasn't tested any other charge. The valence-band top is the perfect cell's highest level, moved by r²SCAN's step from its k-point to the true top, and the gap of 3.0 eV is HSE06's by our DFT code.", "As the Fermi level rises through the gap, the defect's charge goes from +1 to −1. (+1/−1) lies 1.58 eV above the valence-band top and 1.46 eV below the conduction-band bottom. It takes more than one electron at once (negative U), and there the charge 0 lies 0.55 eV higher.", "Counting from the valence-band top, the study from r²SCAN+rVV10's energies, in the same gap, has (+1/−1) at 1.46 eV.", "At a charge of +1, it has 1 S at 1.35 Å. At a charge of −1, it has 1 Ge at 1.62 Å, and one Ge atom has moved 1.3 Å towards it.", "HSE06 often makes so wide a gap too narrow, by a few tenths of an eV or, in the widest, by over 2 eV, so levels may lie further from one edge or both than is given, and one just inside the true gap may be missed."]}, "run_times": {"this_property": ["Our DFT code, r²SCAN single point (28 atoms, 16 k-points): 12 s on 4 vCPUs (AMD EPYC).", "Our DFT code, r²SCAN single point (28 atoms, 60 k-points): 12 s on 16 vCPUs (AMD EPYC).", "Our DFT code, r²SCAN single point with band energies, 3 runs (28 atoms, 16 k-points): from 14 s (bands at 34 k-points) to 20 s (bands at 50 k-points) on 16 vCPUs (AMD EPYC), summing to 51 s.", "Our DFT code, HSE06 single point with band energies (28 atoms, 20 k-points, bands at 3 k-points): 3.9 min on 32 vCPUs (AMD EPYC).", "Our DFT code, r²SCAN single point with band energies (28 atoms, 30 k-points, bands at 4 k-points): 8 s on 16 vCPUs (AMD EPYC).", "Our DFT code, r²SCAN DFPT Γ-point phonons, permittivity and Born charges with their ground state (28 atoms, 24 k-points, further k-points of its own for the field's response): 1.9 min on 16 vCPUs (AMD EPYC).", "pydefect, finite-size charge corrections, 17 runs: 1 to 4 s each on 4 vCPUs, summing to 36 s.", "Its runs, timed or not, include those on the perfect crystal, and the semilocal search for the defect's structures."]}}